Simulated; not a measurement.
{"formula": "SrGe3S4", "space_group": "Pm", "property": "large polarons", "method": {"name": "r²SCAN, by Fröhlich's model and Feynman's solution of it, from the band masses, the Born charges and the vibrations at Γ", "program": "dft", "known_error": "In our tests on six simple semiconductors and halides, the electrons' coupling lay within 20% of the value that follows from measurements in five (listed by Devreese, arXiv:cond-mat/0004497) and was half of it in CuCl (whose measured phonon we took from memory), and holes, edges of d or f bands and compounds of Pb, Bi or Po weren't tested."}, "notes": ["Masses are in electron masses, at the polar phonons' energy from each band edge, and α is the Fröhlich coupling. The model leaves out short-range forces, which can trap a carrier whatever its α.", "Here k is in the reciprocal vectors of the cell that is given."], "caution": "Some of these results are doubtful; see the notes after them.", "structure": {"cell": {"a": 4.3, "b": 3.817, "c": 10.921, "beta": 91.49}, "sites": [["Sr", "1a", 0, 0, 0], ["Ge", "1a", 0.1774, 0, 0.5161], ["Ge", "1b", 0.5338, 0.5, 0.7159], ["Ge", "1b", 0.7737, 0.5, 0.2359], ["S", "1a", 0.4273, 0, 0.2316], ["S", "1a", 0.9023, 0, 0.7154], ["S", "1b", 0.4946, 0.5, 0.9287], ["S", "1b", 0.8477, 0.5, 0.4481]], "relaxed_in": "r²SCAN", "starting_structure": "a calculated one from the Open Quantum Materials Database"}, "values": {"electron_frohlich_coupling": 0.897, "electron_polaron_binding_meV": 23, "electron_polaron_mass_m_e": 0.36, "hole_frohlich_coupling": 1.44, "hole_polaron_binding_meV": 38, "hole_polaron_mass_m_e": 1.3, "mean_longitudinal_polar_phonon_meV": 26}, "ground_state": {"method": "r²SCAN", "program": "dft", "energy_above_hull_meV_per_atom": 103, "magnetic_order": "none"}, "notes_on_the_results": {"notes": ["ε∞ is 9.72 and ε₀ is 22.8, and 1/ε∞ − 1/ε₀, as a mean over directions, is 0.0581. The longitudinal polar modes that screen most lie between 7 and 42 meV. One mean stands for them only roughly.", "Electrons, at the zone-boundary point k = (0.5, 0, 0): the conductivity mass is 0.29, and α uses ⟨√m⟩² = 0.38. Summed over the polar modes, α is 0.90, and with a mean phonon of 25 meV the length √(ħ/2mω) is 19.9 Å. The polaron is bound by 23.1 meV, and its mass is 0.36. With the band's anisotropy, the coupling is taken to add to the polaron's mass as α = 1.07 would in a round band. By direction and band, the masses run from about 0.20 to 3.2 or more, so one mass stands for them only roughly.", "Holes, at a point near k = (0.45, 0, −0.22): the conductivity mass is 1.0, and α uses ⟨√m⟩² = 1.0. Summed over the polar modes, α is 1.44, and with a mean phonon of 26 meV the length √(ħ/2mω) is 12.0 Å. The polaron is bound by 37.8 meV, and its mass is 1.3.", "With so narrow a calculated gap, ε∞ and a light band's mass can be far off, and the polarons' values with them.", "The remaining notes are on the crystal's structure and ground state.", "At its size, the gap in r²SCAN is typically 20 to 40% too narrow, by our tests, and can be under half the real one."]}, "run_times": {"this_property": ["r²SCAN DFPT Γ-point phonons, permittivity and Born charges with their ground state (8 atoms, 120 k-points, 360-point k-mesh for the density and further k-points of its own for the field's response): 2.7 min on 16 vCPUs (Intel Xeon).", "r²SCAN single point with band energies, 3 runs (8 atoms, 60 k-points): from 10 s (bands at 10 k-points) to 21 s (bands at 105 k-points) on 4 vCPUs (Intel Xeon), summing to 42 s.", "r²SCAN single point with band energies (8 atoms, 60 k-points, bands at 197 k-points): 10 s on 16 vCPUs (Intel Xeon).", "Together these used 49 vCPU-minutes."]}}